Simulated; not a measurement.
{"formula": "Ba2Fe2O5", "space_group": "Imma", "property": "electronic permittivity and Born charges", "method": {"name": "HSE06 perturbation theory, with the ions held, on the structure from r²SCAN+U (U = 2.5 eV on Fe), in its magnetic order and averaged over that order's domains", "program": "dft", "known_error": "In our tests of HSE06 on 15 magnetic insulators, beside four in which it gave no value or didn't finish, the electronic permittivity was typically 6% from the measured one, and no crystal's mean error was much over 10%, except in two compounds of Eu, whose values were 20 and 51% too high."}, "notes": ["The indices and the reflectance, at normal incidence, hold well below the gap and above the vibrations, and the polarisability is by Clausius and Mossotti's relation. A single permittivity is a mean over directions, and the single index and the reflectance follow from the mean electronic permittivity. The principal indices are listed lowest first, and the birefringence is their spread.", "Tensors have x along a and y in the plane of a and b, and a Born tensor is that of the atom at its site's listed position, with a row for each direction of the field. An element's sites are numbered in the structure's order.", "The structure's stability wasn't tested in HSE06.", "The remaining notes are on the crystal's structure and ground state.", "In our tests on oxides, the gap in r²SCAN with a U missed measured ones by 0.5 eV on average, and was about as often too wide as too narrow.", "r²SCAN+U can choose the wrong magnetic order, or give one to a crystal that really has none."], "caution": "The crystal's structure or ground state is in some doubt; see the notes after the results.", "structure": {"cell": {"a": 5.795, "b": 15.535, "c": 5.885}, "sites": [["Ba", "8h", 0, 0.1163, 0.5003], ["Fe", "4a", 0, 0, 0], ["Fe", "4e", 0, 0.25, 0.0528], ["O", "4c", 0.25, 0.25, 0.25], ["O", "8g", 0.25, 0.0078, 0.25], ["O", "8h", 0, 0.1375, 0.9451]], "relaxed_in": "r²SCAN+U (U = 2.5 eV on Fe)", "starting_structure": "a calculated one from the Materials Project"}, "values": {"electronic_permittivity": 4.75, "refractive_index": 2.18, "principal_refractive_indices": [2.151, 2.192, 2.194], "birefringence": 0.043, "reflectance_below_the_gap": 0.138, "electronic_polarisability_Å3_per_formula_unit": 17.6, "electronic_permittivity_tensor": [[4.81, 0, 0], [0, 4.81, 0], [0, 0, 4.63]], "born_charges_e": [{"site": "Ba", "mean": 2.7, "tensor": [[2.74, 0, 0], [0, 2.47, 0], [0, -0.1, 2.9]]}, {"site": "Fe1", "mean": 4.45, "tensor": [[4.55, 0, 0], [0, 4.15, -0.22], [0, 0.42, 4.64]]}, {"site": "Fe2", "mean": 2.9, "tensor": [[2.76, 0, 0], [0, 3.96, 0], [0, 0, 1.97]]}, {"site": "O1", "mean": -2.15, "tensor": [[-3.01, 0, -1.14], [0, -1.6, 0], [-0.63, 0, -1.84]]}, {"site": "O2", "mean": -2.81, "tensor": [[-3.15, 0, -0.78], [0, -2.06, 0], [-0.78, 0, -3.22]]}, {"site": "O3", "mean": -2.49, "tensor": [[-1.74, 0, 0], [0, -3.66, -0.42], [0, -0.68, -2.06]]}]}, "ground_state": {"method": "r²SCAN+U", "program": "dft", "energy_above_hull_meV_per_atom": 22, "magnetic_order": "antiferromagnetic"}, "notes_on_the_results": {"notes": ["The remaining notes are on the crystal's structure and ground state.", "The crystal's relaxation began in space group Ima2 with 18 atoms in the primitive cell, and ended within 0.03 Å of the higher symmetry of space group Imma.", "The crystal lies 22 meV per atom above another structure of this formula, one from the Materials Project in space group P2_1/c."]}, "run_times": {"this_property": ["HSE06 single point (36 atoms, 12 k-points, spin-polarised): 68 s on 16 vCPUs (AMD EPYC).", "HSE06 DFPT permittivity and Born charges with their ground state (36 atoms, 12 k-points, spin-polarised): 34 min on 32 vCPUs (Intel Xeon).", "Together these used 18 vCPU-hours."]}}